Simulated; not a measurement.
{"material": "amorphous SiO₂/largely crystalline HfO₂ with an oxide layer of 75% Be and 25% Li", "family": "dipole layers between amorphous silica and largely crystalline hafnia", "design": {"dopant": "Li", "codopant": "Be", "share": 75}, "added_cations_1e14_per_cm2": {"Be": 5.44, "Li": 1.81}, "method": "Learned potentials made this structure. NEP89 quenched the two films, and PET-MAD relaxed them, and then, with every mass set to 25 u, melted the middle of the stack at 5000 K, held it at 3200 K for 4.5 ps, cooled it to 1400 K in 9 ps and then to 100 K, and relaxed it. r²SCAN at 500 eV (PAW, Γ point, dipole correction) then relaxed it for up to 12 steps, towards 0.12 eV/Å. Atoms tagged 0 stayed where the potentials put them, and those tagged 2 moved as one body. The undoped stacks' and crystalline oxides' values were calculated beforehand in the DFT code, with the same PAW files. A threshold shift is the vacuum step of a blank, which is the same stack with a layer of HfO₂, less this stack's.", "check_against_measurements": "This method missed its check: for six elements, differences between mean shifts were 0.32 V off, where 0.25 was allowed and predicting no change gives 0.44. That supports a large change's direction, and not its size. The other quantities are unchecked. No measured shift was compared for Be. No measured shift was compared for Li.", "limits": "There is no silicon channel, gate metal or fixed charge, and the layer was put at the interface by hand. The potentials have no explicit long-range electrostatics. PET-MAD's energies favour large dipoles more than r²SCAN's do, so it probably exaggerates differences between layers. The slab's free faces can set its gap. The melt's height is fixed by an assumed volume for each oxide, which the added thickness mostly repeats.", "note": "This is one small glass. Its step scatters from glass to glass by 0.6 to 1.2 V, depending on the layer, so only the mean of many is a prediction. A state's shares are as the DFT code divides it among the atoms, and another division would give other shares.", "zero_of_the_shifts": "The blank only adds HfO₂ to HfO₂, which should shift nothing, yet its vacuum step lies 0.26 ± 0.05 V from that of the stack with no layer, for an unknown cause. So the zero of these shifts is unsure by about that much, and those from the blank were mostly more negative than the measured ones. This layer's mean shift is negative from the blank and positive from the stack with no layer, so the calculation doesn't show which way it moves a threshold.", "threshold_shift_of_all_cells_V": {"mean": -0.21, "standard_error": 0.079, "cells": 128, "mean_from_the_stack_with_no_layer": 0.055}, "r2SCAN": {"vacuum_step_hafnia_less_silica_eV": -0.304, "slab_gap_eV": 3.95, "highest_filled_state_shares": {"O": 0.94, "Si": 0.01, "Hf": 0.0, "Be": 0.03, "Li": 0.01}, "lowest_empty_state_shares": {"O": 0.39, "Si": 0.01, "Hf": 0.59, "Be": 0.0, "Li": 0.0}, "threshold_shift_V": -1.55, "largest_force_left_eV_per_angstrom": 0.093, "dopants": {"Be": {"effective_coordination_number": 3.16, "oxygen_bond_angstrom": 1.577, "share_of_its_oxygens_on_Si": 0.6, "share_of_its_oxygens_on_Hf": 0.47}, "Li": {"effective_coordination_number": 2.29, "oxygen_bond_angstrom": 1.866, "share_of_its_oxygens_on_Si": 1.0, "share_of_its_oxygens_on_Hf": 0.0}}, "Si_O_Si_bridges": 40, "oxygens_on_one_Si": 16, "O_O_bonds": 0}, "structure_from_the_learned_potentials": {"cell_angstrom": [10.5, 10.5, 28.0], "elements": "O O O O O O O O O O Si O O Si O Si O Si Si Si O O Si O Si Si O O O O O O O O O Si Si Si Si O O O O Si Si Si Si O O O O O O Si O Si Si Si O Si Si O O O Si O O O O O O O Hf O O Hf O O O Hf Hf O Hf O Hf Hf Hf Hf O Hf O O Hf O O O Hf Hf Hf O O O O O O O O O O O O Hf Hf O Hf Hf O O O Hf O O Hf O O O O O Hf O O O O O O Hf O O Hf O O O O Hf O O O Be O O O Be Li Be Be O Li Be Be", "tags": "000000101001100110010111001110000001011111110011010100101011101010111111111211222211112211212122112222211112221211221211111121212122122122112222111111111111111", "positions_angstrom": [[5.554, 1.892, 6.424], [6.562, 4.452, 5.916], [10.26, 9.547, 7.862], [0.335, 1.472, 8.98], [4.855, 10.169, 7.789], [3.696, 0.195, 5.448], [0.454, 3.059, 12.194], [0.95, 10.071, 5.535], [0.577, 8.537, 12.648], [6.982, 8.707, 7.89], [5.445, 3.518, 6.718], [1.377, 4.702, 17.809], [3.425, 9.356, 10.251], [2.313, 3.588, 6.352], [0.058, 5.784, 8.127], [3.489, 7.738, 9.912], [2.565, 3.82, 15.195], [0.138, 5.9, 6.513], [1.889, 1.726, 8.584], [7.96, 3.185, 16.966], [4.656, 7.613, 8.694], [9.942, 7.114, 10.228], [5.198, 3.338, 17.707], [7.879, 3.991, 10.216], [2.177, 0.62, 5.908], [10.296, 10.442, 9.19], [8.191, 4.262, 13.066], [2.213, 0.148, 12.149], [8.304, 2.011, 11.729], [8.821, 9.131, 5.831], [3.919, 3.954, 6.26], [5.776, 3.847, 8.308], [0.394, 7.495, 6.163], [2.238, 0.575, 7.516], [6.264, 9.827, 5.648], [6.476, 9.033, 11.496], [7.304, 8.705, 6.276], [3.312, 0.344, 10.948], [0.633, 6.273, 9.594], [0.342, 5.65, 12.864], [8.818, 0.106, 9.856], [5.947, 5.495, 10.158], [4.201, 7.038, 11.196], [5.154, 2.016, 12.806], [7.601, 5.665, 6.358], [6.919, 4.729, 9.112], [8.657, 0.511, 11.406], [5.494, 8.944, 12.746], [7.612, 5.646, 7.981], [2.076, 7.136, 9.456], [9.173, 5.46, 5.912], [10.114, 0.454, 12.208], [2.057, 3.175, 7.9], [10.387, 9.056, 6.319], [0.715, 9.673, 10.256], [5.102, 0.3, 6.304], [5.685, 6.412, 11.448], [5.566, 8.991, 8.654], [2.659, 4.449, 12.467], [0.846, 9.868, 11.849], [7.58, 3.475, 11.778], [7.103, 7.134, 5.821], [5.927, 5.94, 12.963], [1.957, 2.213, 5.486], [1.126, 4.515, 12.002], [1.336, 4.87, 6.002], [6.013, 9.633, 10.075], [6.934, 7.52, 11.136], [4.612, 0.972, 11.657], [1.022, 4.944, 10.424], [2.826, 1.448, 9.864], [7.719, 9.908, 12.09], [9.456, 0.336, 15.465], [10.443, 4.348, 15.069], [8.414, 6.905, 18.682], [1.316, 7.224, 21.02], [3.98, 2.522, 13.781], [7.853, 3.938, 15.5], [8.316, 5.859, 22.495], [10.066, 4.559, 22.124], [4.818, 1.975, 21.023], [4.818, 5.856, 22.492], [10.01, 5.638, 18.444], [4.962, 1.964, 18.695], [1.076, 3.318, 16.422], [8.224, 7.823, 16.756], [6.564, 9.808, 22.122], [6.569, 4.563, 22.122], [10.06, 6.858, 16.857], [4.978, 8.257, 17.25], [6.564, 8.335, 20.73], [9.323, 3.832, 17.645], [1.315, 1.973, 21.024], [1.193, 7.026, 18.864], [1.315, 8.664, 22.545], [8.314, 0.606, 22.499], [7.036, 5.641, 14.625], [10.3, 0.469, 18.481], [10.064, 9.81, 22.123], [3.067, 3.085, 20.738], [10.066, 3.085, 20.736], [8.313, 8.665, 22.542], [4.819, 3.416, 22.549], [2.749, 1.817, 16.625], [1.587, 9.834, 17.967], [4.792, 9.467, 15.628], [8.401, 1.242, 18.992], [4.812, 0.606, 22.494], [10.066, 8.335, 20.732], [3.066, 8.336, 20.732], [10.444, 1.528, 16.754], [8.315, 7.223, 21.017], [3.01, 5.981, 18.439], [9.572, 9.469, 17.278], [4.815, 7.224, 21.018], [3.067, 4.559, 22.125], [7.692, 1.547, 16.667], [1.317, 5.855, 22.493], [7.94, 9.505, 15.174], [6.624, 0.509, 18.351], [8.446, 6.85, 14.812], [4.172, 4.437, 18.192], [1.091, 8.155, 16.752], [6.325, 6.904, 16.218], [8.317, 3.416, 22.549], [6.173, 1.204, 13.758], [10.063, 5.807, 20.537], [6.901, 9.153, 17.699], [8.316, 1.973, 21.024], [4.638, 10.008, 18.29], [1.315, 3.413, 22.552], [3.058, 0.558, 20.538], [1.101, 7.104, 14.921], [3.066, 5.808, 20.538], [10.062, 0.557, 20.539], [3.012, 0.73, 18.262], [4.816, 8.664, 22.546], [6.563, 0.558, 20.538], [6.148, 9.874, 14.367], [4.662, 7.125, 18.901], [1.313, 0.605, 22.497], [6.568, 5.808, 20.535], [6.569, 3.086, 20.735], [3.064, 9.811, 22.123], [3.024, 7.442, 16.938], [5.059, 2.967, 16.173], [0.508, 9.541, 15.13], [10.187, 2.02, 12.852], [1.331, 1.766, 18.96], [5.994, 3.177, 12.016], [9.5, 1.978, 14.245], [3.684, 2.661, 15.544], [10.028, 7.05, 12.048], [0.767, 8.35, 14.138], [9.122, 3.621, 14.417], [6.771, 3.684, 17.952], [8.316, 7.386, 9.53], [0.467, 5.726, 14.39], [3.007, 3.738, 13.706]]}, "structure_after_r2SCAN": {"cell_angstrom": [10.5, 10.5, 28.0], "elements": "O O O O O O O O O O Si O O Si O Si O Si Si Si O O Si O Si Si O O O O O O O O O Si Si Si Si O O O O Si Si Si Si O O O O O O Si O Si Si Si O Si Si O O O Si O O O O O O O Hf O O Hf O O O Hf Hf O Hf O Hf Hf Hf Hf O Hf O O Hf O O O Hf Hf Hf O O O O O O O O O O O O Hf Hf O Hf Hf O O O Hf O O Hf O O O O O Hf O O O O O O Hf O O Hf O O O O Hf O O O Be O O O Be Li Be Be O Li Be Be", "tags": "000000101001100110010111001110000001011111110011010100101011101010111111111211222211112211212122112222211112221211221211111121212122122122112222111111111111111", "positions_angstrom": [[5.554, 1.892, 6.424], [6.562, 4.452, 5.916], [10.26, 9.547, 7.862], [0.335, 1.472, 8.98], [4.855, 10.169, 7.789], [3.696, 0.195, 5.448], [0.454, 3.03, 12.115], [0.95, 10.071, 5.535], [0.568, 8.51, 12.602], [6.982, 8.707, 7.89], [5.445, 3.518, 6.718], [1.349, 4.705, 17.73], [3.431, 9.353, 10.23], [2.313, 3.588, 6.352], [0.058, 5.784, 8.127], [3.477, 7.734, 9.894], [2.536, 3.827, 15.12], [0.138, 5.9, 6.513], [1.889, 1.726, 8.584], [7.936, 3.171, 16.902], [4.656, 7.613, 8.694], [9.928, 7.138, 10.211], [5.168, 3.326, 17.61], [7.886, 3.99, 10.195], [2.177, 0.62, 5.908], [10.296, 10.442, 9.19], [8.185, 4.239, 13.018], [2.219, 0.123, 12.142], [8.262, 1.977, 11.676], [8.821, 9.131, 5.831], [3.919, 3.954, 6.26], [5.776, 3.847, 8.308], [0.394, 7.495, 6.163], [2.238, 0.575, 7.516], [6.264, 9.827, 5.648], [6.473, 9.012, 11.491], [7.304, 8.705, 6.276], [3.308, 0.332, 10.935], [0.62, 6.29, 9.586], [0.305, 5.624, 12.819], [8.816, 0.085, 9.84], [5.936, 5.491, 10.141], [4.172, 7.023, 11.178], [5.144, 2.012, 12.759], [7.601, 5.665, 6.358], [6.919, 4.729, 9.112], [8.65, 0.486, 11.388], [5.47, 8.945, 12.722], [7.612, 5.646, 7.981], [2.063, 7.142, 9.431], [9.173, 5.46, 5.912], [10.109, 0.44, 12.191], [2.057, 3.175, 7.9], [10.387, 9.056, 6.319], [0.73, 9.678, 10.241], [5.102, 0.3, 6.304], [5.652, 6.396, 11.436], [5.566, 8.991, 8.654], [2.64, 4.458, 12.4], [0.845, 9.854, 11.835], [7.57, 3.453, 11.745], [7.103, 7.134, 5.821], [5.875, 5.906, 12.942], [1.957, 2.213, 5.486], [1.102, 4.503, 11.953], [1.336, 4.87, 6.002], [6.031, 9.622, 10.07], [6.914, 7.493, 11.14], [4.622, 0.952, 11.62], [0.993, 4.945, 10.384], [2.823, 1.448, 9.863], [7.734, 9.866, 12.076], [9.427, 0.325, 15.389], [10.422, 4.337, 15.028], [8.395, 6.9, 18.608], [1.293, 7.205, 20.933], [3.95, 2.519, 13.704], [7.84, 3.939, 15.448], [8.293, 5.84, 22.408], [10.043, 4.54, 22.037], [4.795, 1.956, 20.936], [4.795, 5.837, 22.405], [9.988, 5.637, 18.363], [4.932, 1.955, 18.591], [1.06, 3.3, 16.366], [8.2, 7.826, 16.694], [6.541, 9.789, 22.035], [6.546, 4.544, 22.036], [10.032, 6.859, 16.779], [4.952, 8.247, 17.188], [6.542, 8.316, 20.643], [9.294, 3.815, 17.592], [1.292, 1.954, 20.937], [1.169, 7.027, 18.77], [1.292, 8.645, 22.458], [8.291, 0.587, 22.412], [7.005, 5.641, 14.592], [10.266, 0.47, 18.395], [10.041, 9.791, 22.036], [3.044, 3.066, 20.651], [10.043, 3.066, 20.649], [8.29, 8.646, 22.455], [4.796, 3.396, 22.462], [2.723, 1.808, 16.534], [1.557, 9.837, 17.869], [4.745, 9.47, 15.569], [8.372, 1.254, 18.903], [4.79, 0.587, 22.407], [10.043, 8.316, 20.646], [3.043, 8.318, 20.645], [10.414, 1.519, 16.665], [8.292, 7.204, 20.93], [2.988, 5.967, 18.361], [9.525, 9.48, 17.204], [4.792, 7.205, 20.931], [3.044, 4.54, 22.038], [7.657, 1.537, 16.583], [1.294, 5.836, 22.406], [7.911, 9.494, 15.107], [6.591, 0.501, 18.28], [8.429, 6.833, 14.731], [4.136, 4.418, 18.101], [1.083, 8.135, 16.691], [6.302, 6.9, 16.16], [8.294, 3.397, 22.462], [6.164, 1.21, 13.719], [10.04, 5.788, 20.45], [6.872, 9.152, 17.634], [8.293, 1.954, 20.937], [4.6, 9.994, 18.22], [1.292, 3.394, 22.465], [3.035, 0.538, 20.451], [1.097, 7.08, 14.863], [3.043, 5.789, 20.451], [10.039, 0.538, 20.452], [2.979, 0.721, 18.18], [4.792, 8.645, 22.459], [6.54, 0.539, 20.451], [6.116, 9.882, 14.338], [4.638, 7.108, 18.818], [1.29, 0.586, 22.41], [6.545, 5.789, 20.448], [6.546, 3.067, 20.648], [3.041, 9.792, 22.036], [3.009, 7.427, 16.862], [5.024, 2.978, 16.071], [0.478, 9.528, 15.06], [10.188, 2.022, 12.818], [1.303, 1.765, 18.866], [5.98, 3.167, 11.959], [9.479, 1.986, 14.186], [3.646, 2.665, 15.461], [9.96, 7.034, 12.042], [0.753, 8.33, 14.091], [9.101, 3.628, 14.365], [6.736, 3.676, 17.868], [8.29, 7.377, 9.517], [0.432, 5.711, 14.348], [2.988, 3.746, 13.638]]}, "run_times": ["melt and quench of 2 cells with the learned potential PET-MAD, 64 runs (159 atoms): 2,230 to 5,603 s each on 4 vCPUs (AMD EPYC, Intel Xeon).", "r²SCAN relaxation, 128 runs (159 atoms): 107 to 1,411 s each on 16 vCPUs (AMD EPYC, Intel Xeon).", "HSE06 single point, 4 runs (159 atoms): 487 to 757 s each on 16 vCPUs (AMD EPYC, Intel Xeon)."]}